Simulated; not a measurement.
{"property": "formation energy and charge levels of a defect in a 2D semiconductor or insulator", "host": "monolayer SnS₂ (1T)", "formula": "SnS2", "defect": "an adatom of Sb", "symbol": "Sb_ad", "series": ["Adatoms on monolayer SnS₂, with what is put in changing", "Monolayers with Sb as an adatom, with the host changing"], "method": "Plane-wave PAW DFT in our DFT code, on a free-standing monolayer that repeats only in its plane, with no symmetry and no vibrations. r²SCAN+rVV10 made 100 rough relaxations in a cell of 36 sites at one k-point, from different sites, remade bonds, random moves and net spins, and from the lowest neutral shapes among 120 relaxations in the learned potential PET-MAD and in another. r²SCAN+rVV10 relaxed the lowest few at each charge in the main cell of 108 sites at Γ, and HSE06, which has no dispersion here, relaxed the lowest few of those, and each charge's shape at the next. r²SCAN+rVV10 also tried HSE06's lowest. rev-vdW-DF2 relaxed only r²SCAN+rVV10's lowest, or failing that HSE06's. Each of these three functionals has its own lattice, which is held. Forces were brought under 0.025 eV/Å. The charges from −2 to +2 were tried. The screened hybrid is a single point on HSE06's structure. It is r²SCAN with a share of exact exchange that follows the sheet's calculated screening, from 13% at short range to 100% at long range. Spin–orbit coupling is only in the values that name it, which are single points with any moment along the normal. Each listed charge's lowest state in the main cell was tested by our DFT code's search for lower electronic states. A charged cell is corrected to a lone defect by our own form of the dielectric-slab correction (after Komsa and others, Phys. Rev. X 4, 031044), with r²SCAN+rVV10's static polarisabilities and the far atoms' potentials.", "lab_check_and_known_error": "This kind missed its lab check for levels, sites and ionisation energies, and passed it for the type of doping. The levels were measured by tunnelling in Mo and W dichalcogenides on substrates, while these sheets are free, and are themselves uncertain by 0.1 to 0.35 eV. With spin–orbit shifts added, HSE06's one-electron levels missed 21 measured depths by 0.30 eV on average (14% of the gap, against a mark of 10%), mostly by being shallower, and ordered 87% of clearly different pairs rightly. Its charge transition levels missed 12 by 0.29 eV (15%), the screened hybrid's by 0.27 (14%), and both ordered only 55% rightly. HSE06 had the measured type of doping in 24 of 26 cases, and the site, shape or spin in 10 of 14, some of them measured on thicker crystals, and two hosts' ionisation energies missed by 3% on average. Before doubtful measurements were set aside those were 25 of 29, 10 of 15 and, for three hosts, 6%. No formation energy was checked against a measurement. In r²SCAN+rVV10, and mostly in Mo and W dichalcogenides, a cell about twice as large moved formation energies and levels by 0.02 eV on average (under 1% of the mean energy or gap), though a shallow carrier's can move by 0.2. In that functional VASP repeated 49 formation energies to 0.02 eV on average (0.7% of their mean size), and 99 levels to under 0.01 eV (0.3% of the gap). In 59 cases from across this kind, a search with three times the starts found an HSE06 state that was over 0.1 eV lower (4% of a typical gap) at 10 of 195 charges, by up to 0.85 eV, though at none in a Mo or W dichalcogenide.", "definitions": "A defect counts as named while its guests stay near their sites and no other atom leaves its own by most of a bond. Other defects of the same atoms, such as swaps, weren't searched in full. Charge transition levels are thermodynamic, between the lowest shapes and spins found at each charge, and include the weakly screened energy of charging a sheet in vacuum. Of the band gaps, only the screened hybrid's and G₀W₀'s have that energy too, so a level just beyond another method's edge (a negative depth) can be inside a free sheet's gap. The screened hybrid's depths can be a few tenths of an eV too large, as its gap is mostly wider than G₀W₀'s and lacks spin–orbit coupling. A substrate or a dielectric would narrow the gap, and make donors and acceptors shallower. A carrier spreads over the cell if its mean weight on the outer half of the atoms is over 60% of that on all. A charge that is only such a carrier isn't counted, and a method that doesn't hold a charge has no value for its levels. A defect that is positive at mid-gap acts as a donor, and one that is negative as an acceptor, while a neutral one may still be a deep trap. There two charges are given where a level lies within 0.1 eV, and a neutral defect's spread carrier counts as given up. The screening length is 2π times the in-plane polarisability. One-electron levels are Kohn–Sham eigenvalues above that method's valence band, aligned by the far atoms with no charge correction. They're among the ten bands on either side of the last filled one, less those that spread over the cell. Without spin or spin–orbit coupling each holds two electrons. HSE06's solid reservoirs have r²SCAN+rVV10's cells, which are scaled to its own minimum unless they hold layers, chains or molecules. In a limit that is rich in one of the host's elements, the monolayer sets the other's, and no further compound is considered. A method in which the monolayer is unstable against its elements has no such limits. Heights count from the bent sheet, and nearest atoms are in Å from the defect's middle, with z along the normal. Moments are Hirshfeld's. A small v is a vacancy.", "notes": ["Sb_ad(+2) ended with another shape in rev-vdW-DF2 than it started with.", "Sb_ad(-1) is counted, in r²SCAN+rVV10 and the runs that start from it, with another shape. There: One Sb lies 1.74 Å beyond the sheet's outer plane of atoms, bridging two atoms, with 2 S at 2.44 Å.", "At the charge -2, r²SCAN+rVV10 didn't hold a further electron at the defect.", "The charge +3 wasn't tried, and may be stable too."], "host_values": {"lattice_constants_Å": {"HSE06": [3.66], "r²SCAN+rVV10": [3.655], "rev-vdW-DF2": [3.683]}, "bonds_in_HSE06_Å": {"Sn–S": [2.56]}, "band_gap_eV": {"HSE06": 2.52, "screened hybrid": 3.58, "r²SCAN+rVV10": 1.95, "rev-vdW-DF2": 1.48, "r²SCAN+rVV10 with spin–orbit coupling": 1.96, "G₀W₀ from r²SCAN, on HSE06's structure": 3.38}, "valence_band_from_the_vacuum_eV": {"HSE06": -7.44, "screened hybrid": -8.03, "r²SCAN+rVV10": -7.11, "rev-vdW-DF2": -6.95, "r²SCAN+rVV10 with spin–orbit coupling": -7.11}, "static_screening_length_in_r²SCAN+rVV10_Å": 46.2, "carriers_trapped_by_the_perfect_sheet": {"about": "In the same cells and methods, the sheet with no defect was searched for a pair of holes or of electrons that traps itself, from joined atoms and broken bonds, and in HSE06 for a single carrier, from a few distortions. A positive depth means that they are lower trapped than in the band, and a negative one that the state is metastable. No barrier to trapping was calculated, and none of this was checked against a measurement.", "states": [{"carriers": "two holes", "structure_in_HSE06": "Of the host's atoms, these have drawn together: S–S from 3.66 to 2.11 Å. Of the host's atoms, these have drawn apart: S–Sn from 2.56 to 3.73 Å and S–Sn from 2.56 to 3.74 Å. The sheet bends by 0.2 Å across the cell.", "transition": "(+2/0)", "above_the_valence_band_eV": {"HSE06": 0.08, "screened hybrid": 0.51, "r²SCAN+rVV10": -0.37}}]}, "formation_energy_eV_per_formula_unit": {"HSE06": -1.36, "r²SCAN+rVV10": -1.38, "rev-vdW-DF2": -1.11}}, "formation_energy_when_neutral_eV": {"caution": "Some of these results are doubtful; see the notes after them.", "from solid Sb (R-3m)": {"HSE06": 1.89, "r²SCAN+rVV10": 1.81, "rev-vdW-DF2": 1.18}, "notes_on_the_results": {"caution": ["The defect overlaps its images, so this value depends on the cell's size. In r²SCAN+rVV10 it moves by +0.20 eV from Γ to the zone's boundary. In r²SCAN+rVV10 and rev-vdW-DF2 a carrier spreads over the cell, unlike in HSE06."]}}, "energy_released_as_the_free_neutral_atom_joins_the_sheet_eV": {"HSE06": 0.61, "r²SCAN+rVV10": 0.99, "rev-vdW-DF2": 1.74}, "charge_with_the_Fermi_level_at_mid_gap": {"HSE06": "+1", "screened hybrid": "+1", "r²SCAN+rVV10": "+1", "rev-vdW-DF2": "+1"}, "charges_stable_within_the_gap": {"HSE06": [2, 1, 0], "screened hybrid": [2, 1, 0, -1]}, "charge_transition_levels": [{"transition": "(+2/+1)", "from_the_vacuum_eV": {"HSE06": -6.79, "screened hybrid": -6.83, "r²SCAN+rVV10": -6.83, "rev-vdW-DF2": -6.9, "r²SCAN+rVV10 with spin–orbit coupling": -6.82}, "above_the_valence_band_eV": {"HSE06": 0.65, "screened hybrid": 1.2, "r²SCAN+rVV10": 0.28, "rev-vdW-DF2": 0.04, "r²SCAN+rVV10 with spin–orbit coupling": 0.29}, "below_the_conduction_band_eV": {"HSE06": 1.88, "screened hybrid": 2.39, "r²SCAN+rVV10": 1.67, "rev-vdW-DF2": 1.44, "r²SCAN+rVV10 with spin–orbit coupling": 1.67}}, {"transition": "(+1/0)", "caution": "Some of these results are doubtful; see the notes after them.", "from_the_vacuum_eV": {"HSE06": -5.4, "screened hybrid": -5.4, "r²SCAN+rVV10": -5.6, "rev-vdW-DF2": -5.87, "r²SCAN+rVV10 with spin–orbit coupling": -5.59}, "above_the_valence_band_eV": {"HSE06": 2.04, "screened hybrid": 2.62, "r²SCAN+rVV10": 1.52, "rev-vdW-DF2": 1.08, "r²SCAN+rVV10 with spin–orbit coupling": 1.52}, "below_the_conduction_band_eV": {"HSE06": 0.49, "screened hybrid": 0.96, "r²SCAN+rVV10": 0.44, "rev-vdW-DF2": 0.41, "r²SCAN+rVV10 with spin–orbit coupling": 0.44}, "notes_on_the_results": {"caution": ["The defect overlaps its images, so this value depends on the cell's size. In r²SCAN+rVV10 it moves by +0.17 eV from Γ to the zone's boundary. In r²SCAN+rVV10, rev-vdW-DF2 and r²SCAN+rVV10 with spin–orbit coupling a carrier spreads over the cell, unlike in HSE06."]}}, {"transition": "(0/-1)", "caution": "Some of these results are doubtful; see the notes after them.", "from_the_vacuum_eV": {"HSE06": -4.89, "screened hybrid": -4.97, "r²SCAN+rVV10": -4.94, "rev-vdW-DF2": -5.19, "r²SCAN+rVV10 with spin–orbit coupling": -4.95}, "above_the_valence_band_eV": {"HSE06": 2.55, "screened hybrid": 3.06, "r²SCAN+rVV10": 2.17, "rev-vdW-DF2": 1.75, "r²SCAN+rVV10 with spin–orbit coupling": 2.16}, "below_the_conduction_band_eV": {"HSE06": -0.02, "screened hybrid": 0.52, "r²SCAN+rVV10": -0.22, "rev-vdW-DF2": -0.27, "r²SCAN+rVV10 with spin–orbit coupling": -0.2}, "notes_on_the_results": {"caution": ["In r²SCAN+rVV10, rev-vdW-DF2 and r²SCAN+rVV10 with spin–orbit coupling a carrier spreads over the cell, unlike in HSE06. At the charge -1, r²SCAN+rVV10 has another shape or spin than HSE06, and rev-vdW-DF2 starts from that."]}}], "agreement_of_the_methods": "HSE06, r²SCAN+rVV10 and rev-vdW-DF2 agree on the sign of the formation energy from the elements, and span 0.71 eV, or 38% of the largest. HSE06, screened hybrid, r²SCAN+rVV10 and rev-vdW-DF2 agree on its charge at mid-gap. From the vacuum, the 4 functionals' (+2/+1) levels span 0.11 eV, or 4% of HSE06's gap. From the vacuum, the 4 functionals' (+1/0) levels span 0.47 eV, or 19% of HSE06's gap. From the vacuum, the 4 functionals' (0/-1) levels span 0.30 eV, or 12% of HSE06's gap.", "states": [{"charge": 2, "method": "HSE06", "net_spin_μB": 1, "structure": "One Sb lies 1.83 Å beyond the sheet's outer plane of atoms, bridging two atoms, with 2 S at 2.45 Å. Of the host's atoms, these have drawn apart: S–Sn from 2.56 to 3.06 Å and S–Sn from 2.56 to 3.07 Å.", "largest_moments_μB": ["Sb 0.70", "S 0.06"], "Bader_charges_e": ["Sb +1.05"], "one_electron_levels_in_the_gap_eV": {"HSE06": ["0.75: up, filled, 54% on Sb, 39% on S, 7% on Sn", "2.33: up, empty, 63% on S, 33% on Sn, 5% on Sb", "2.12: down, empty, 47% on S, 31% on Sb, 21% on Sn", "2.37: down, empty, 63% on S, 33% on Sn"], "r²SCAN+rVV10 with spin–orbit coupling": ["0.65: filled", "1.55: empty", "1.73: empty", "1.77: empty"]}, "charge_correction_eV": 2.64, "nearest_atoms": ["Sb 0.00 0.00 3.34", "S 1.19 1.32 1.65", "S -0.54 -1.69 1.65", "S -2.44 1.41 1.58", "Sn 1.31 -0.75 -0.02"], "next_states_found": [{"higher_by_eV": {"HSE06": 0.41}, "net_spin_μB": 1, "structure": "One Sb lies 1.45 Å beyond the sheet's outer plane of atoms, in line with a site of Sn along the normal, with 3 S at 2.47 Å. The sheet bends by 0.2 Å across the cell."}]}, {"charge": 1, "method": "HSE06", "net_spin_μB": 0, "structure": "One Sb lies 0.75 Å beyond the sheet's outer plane of atoms, in line with a site of Sn along the normal, with 3 S at 2.63 Å and 1 Sn at 2.77 Å. Of the host's atoms, these have drawn apart: S–Sn from 2.56 to 3.44 Å (×3).", "Bader_charges_e": ["Sb +0.99"], "one_electron_levels_in_the_gap_eV": {"HSE06": ["0.47: filled, 79% on S, 14% on Sn, 8% on Sb"], "r²SCAN+rVV10 with spin–orbit coupling": ["0.38 (×2): filled"]}, "charge_correction_eV": 0.67, "nearest_atoms": ["Sb 0.00 0.00 2.28", "S 2.23 -1.29 1.79", "S 0.00 2.58 1.78", "S -2.23 -1.29 1.78", "Sn 0.00 0.00 -0.49"], "next_states_found": [{"higher_by_eV": {"HSE06": 0.28}, "net_spin_μB": 0, "structure": "One Sb lies 1.80 Å beyond the sheet's outer plane of atoms, bridging two atoms, with 2 S at 2.46 Å."}, {"higher_by_eV": {"HSE06": 0.44}, "net_spin_μB": 2, "structure": "One Sb lies 2.44 Å beyond the sheet's outer plane of atoms, in line with a site of S along the normal, with 1 S at 2.43 Å."}]}, {"charge": 0, "method": "HSE06", "net_spin_μB": 1, "structure": "One Sb lies 0.76 Å beyond the sheet's outer plane of atoms, in line with a site of Sn along the normal, with 3 S at 2.58 (×2) and 2.70 Å and 1 Sn at 2.77 Å. Of the host's atoms, these have drawn apart: S–Sn from 2.56 to 3.39 Å, S–Sn from 2.56 to 3.44 Å and S–Sn from 2.56 to 3.45 Å.", "largest_moments_μB": ["Sb 0.06"], "Bader_charges_e": ["Sb +0.95"], "one_electron_levels_in_the_gap_eV": {"HSE06": ["0.51: up, filled, 78% on S, 14% on Sn, 8% on Sb", "2.23: up, filled, 63% on S, 32% on Sn, 5% on Sb", "0.54: down, filled, 78% on S, 14% on Sn, 8% on Sb"], "r²SCAN+rVV10 with spin–orbit coupling": ["0.43 (×2): filled"]}, "nearest_atoms": ["Sb 0.00 0.00 2.30", "S 2.23 -1.21 1.82", "S -2.24 -1.20 1.81", "S -0.01 2.64 1.78", "Sn -0.01 0.10 -0.46"], "next_states_found": [{"higher_by_eV": {"HSE06": 0.17}, "net_spin_μB": 1, "structure": "One Sb lies 1.76 Å beyond the sheet's outer plane of atoms, bridging two atoms, with 2 S at 2.45 Å."}]}, {"charge": -1, "method": "HSE06", "net_spin_μB": 0, "structure": "One Sb lies 1.10 Å beyond the sheet's outer plane of atoms, in a hollow, with 2 S at 2.58 Å and 1 Sn at 2.77 Å. Of the host's atoms, these have drawn apart: S–Sn from 2.56 to 3.32 Å (×2). The sheet bends by 0.2 Å across the cell.", "Bader_charges_e": ["Sb +0.60"], "one_electron_levels_in_the_gap_eV": {"HSE06": ["0.12: filled, 85% on S, 8% on Sb, 7% on Sn", "0.84: filled, 71% on S, 19% on Sn, 10% on Sb", "1.92: filled, 46% on S, 34% on Sb, 21% on Sn"], "r²SCAN+rVV10 with spin–orbit coupling": ["1.35 (×2): filled", "1.67 (×2): filled"]}, "charge_correction_eV": 0.55, "nearest_atoms": ["Sb 0.00 0.00 2.75", "S 2.40 -0.44 1.94", "S -2.41 -0.44 1.95", "Sn -0.01 1.01 0.18", "S 0.00 -3.27 1.69", "S 0.00 3.37 1.71", "Sn 1.89 -2.27 0.23", "Sn -1.90 -2.27 0.24"], "next_states_found": [{"higher_by_eV": {"HSE06": 0.1}, "net_spin_μB": 0, "structure": "One Sb lies 1.67 Å beyond the sheet's outer plane of atoms, bridging two atoms, with 2 S at 2.43 Å."}]}], "lowest_neutral_shapes_of_the_search": [{"method": "r²SCAN+rVV10, roughly, in the small cell", "above_the_lowest_eV": 0.0, "net_spin_μB": 1, "structure": "One Sb lies 1.80 Å beyond the sheet's outer plane of atoms, bridging two atoms, with 2 S at 2.44 and 2.47 Å."}, {"method": "r²SCAN+rVV10, roughly, in the small cell", "above_the_lowest_eV": 0.06, "net_spin_μB": 1, "structure": "One Sb lies 1.09 Å beyond the sheet's outer plane of atoms, in a hollow, with 2 S at 2.58 Å and 1 Sn at 2.78 Å. Of the host's atoms, these have drawn apart: S–Sn from 2.57 to 3.35 Å and S–Sn from 2.57 to 3.36 Å."}, {"method": "r²SCAN+rVV10, roughly, in the small cell", "above_the_lowest_eV": 0.07, "net_spin_μB": 1, "structure": "One Sb lies 2.29 Å beyond the sheet's outer plane of atoms, leaning from its nearest atom, with 1 S at 2.36 Å."}, {"method": "r²SCAN+rVV10, roughly, in the small cell", "above_the_lowest_eV": 0.08, "net_spin_μB": 1, "structure": "One Sb lies 0.87 Å beyond the sheet's outer plane of atoms, with 3 S at 2.51, 2.63 and 2.91 Å and 1 Sn at 2.78 Å. Of the host's atoms, these have drawn apart: S–Sn from 2.57 to 3.27 Å, S–Sn from 2.57 to 3.36 Å and S–Sn from 2.57 to 3.43 Å."}], "run_times": ["r²SCAN+rVV10 single point in our DFT code (36 atoms): 12 s on 4 vCPUs (AMD EPYC).", "r²SCAN+rVV10 rough relaxations of the search, up to eight in turn, in our DFT code, 21 runs (37 atoms): 44 to 2,894 s each on 4 vCPUs (AMD EPYC, Intel Xeon).", "relaxations with a learned potential, and not DFT (37 atoms): 6 s on one shared H100.", "relaxations with the learned potential PET-MAD, and not DFT (37 atoms): 79 s on 16 vCPUs (AMD EPYC).", "r²SCAN+rVV10 single point in our DFT code, 6 runs (108 to 109 atoms): 27 to 95 s each on 16 vCPUs (AMD EPYC, Intel Xeon).", "r²SCAN+rVV10 relaxation in our DFT code, 17 runs (109 atoms): 79 to 591 s each on 16 vCPUs (AMD EPYC, Intel Xeon).", "HSE06 single point in our DFT code (108 atoms): 14 s on one H100.", "HSE06 relaxation in our DFT code, 13 runs (109 atoms): 11 to 30 s each on one H200.", "HSE06 search for a lower electronic state in our DFT code, 4 runs (109 atoms): 23 to 33 s each on one H200.", "r²SCAN+rVV10 search for a lower electronic state in our DFT code, 5 runs (109 atoms): 129 to 909 s each on 16 vCPUs (AMD EPYC, Intel Xeon).", "screened hybrid single point in our DFT code (108 atoms): 26 s on one H200.", "screened hybrid single point with a search for a lower electronic state in our DFT code, 4 runs (109 atoms): 36 to 78 s each on one H200.", "rev-vdW-DF2 single point in our DFT code (108 atoms): 23 s on 16 vCPUs (AMD EPYC).", "rev-vdW-DF2 relaxation with a search for a lower electronic state in our DFT code, 4 runs (109 atoms): 80 to 308 s each on 16 vCPUs (AMD EPYC).", "r²SCAN+rVV10 spin–orbit single point in our DFT code (108 atoms): 13 s on one H200.", "r²SCAN+rVV10 spin–orbit single point with a search for a lower electronic state in our DFT code, 4 runs (109 atoms): 10 to 27 s each on one H200."]}